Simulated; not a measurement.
{"formula": "CeNi2Ge2", "space_group": "I4/mmm", "property": "relaxed structure and formation energy", "method": {"name": "r²SCAN", "program": "dft", "known_error": "On alloys and other crystals with few anions or none in our tests, it missed measured formation enthalpies by 0.05 eV per atom and volumes by 1.5% on average."}, "notes": ["A learned potential took the relaxation's first steps, and DFT finished it. No distortion of lower symmetry was looked for, except any that an order of spins or orbitals brings, so the crystal may be unstable against one.", "The hull is built from a list of measured and predicted phases of these elements, in the same method. Most of those were relaxed by a learned potential and then loosely by DFT, which in a few left the potential's cell as it was.", "In our tests the cohesive energies of 22 transition metals missed by 0.4 eV per atom on average, and a compound carries its elements' errors in proportion.", "The states at the Fermi level are averaged over about 0.1 eV.", "The formation energy is relative to fcc Ce, ferromagnetic fcc Ni and diamond Ge.", "A real form can lie above another if it is made at high pressure or temperature. DFT can also misrank two forms, as r²SCAN puts rutile above anatase, and hcp Co above bcc.", "r²SCAN leaves the 4f electron of trivalent Ce at the Fermi level, which can make an insulator a metal. A partly filled 4f shell has several states in r²SCAN, and a calculation can end in one that is up to 0.1 eV per atom above the lowest.", "r²SCAN can give a metal moments that are too large, or that the real one lacks, and can choose the wrong order.", "The moment on Ce is the spin alone, without the orbital moment, which opposes the spin and is usually larger."], "values": {"formation_energy_eV_per_atom": -0.687, "energy_above_hull_meV_per_atom": 18, "cohesive_energy_eV_per_atom": 4.89, "band_gap_eV": 0.0, "states_at_fermi_level_per_eV_per_atom": 0.98, "unenhanced_sommerfeld_coefficient_mJ_per_K2_per_mol_of_atoms": 2.31, "density_g_per_cm3": 8.03, "volume_Å3_per_atom": 16.66, "magnetic_order": "antiferromagnetic", "kind_of_order_is_decided_in_this_method": true, "net_moment_μB_per_formula_unit": 0.0, "dimensions_of_bonding": 3, "is_polar": false, "nearest_neighbours_Å": {"Ni–Ge": 2.36, "Ce–Ni": 3.19}, "neighbours": {"Ce": "8 Ni at 3.19 Å and 8 Ge at 3.21 Å [2 more Ge at 3.55 Å]", "Ni": "4 Ge at 2.36 Å, 4 Ni at 2.94 Å and 4 Ce at 3.19 Å", "Ge": "4 Ni at 2.36 Å, 1 Ge at 2.58 Å and 4 Ce at 3.21 Å [1 more Ce at 3.55 Å]"}, "lowest_mixture_of_other_formulas": [{"formula": "CeNi3Ge2", "space_group": "C2/m", "share_of_atoms": 0.6, "formation_energy_eV_per_atom": -0.577, "structure_is_from": "Alexandria"}, {"formula": "CeNiGe2", "space_group": "Cmcm", "share_of_atoms": 0.4, "formation_energy_eV_per_atom": -0.778, "structure_is_from": "the Materials Project"}], "energy_above_that_mixture_meV_per_atom": -30}, "measured": ["Measurements find no magnetic order (quoted by Miyake et al., arXiv:1708.01047, 2017).", "The measured resistivity is 50 μΩ cm, along c, at room temperature, by four-terminal measurement, on a single crystal (Bergmann et al., Physica Status Solidi (b), 2010).", "The measured resistivity is 75 μΩ cm, in the basal plane, at room temperature, by four-terminal measurement, on a single crystal (Bergmann et al., Physica Status Solidi (b), 2010).", "Measured: Sommerfeld coefficient 70 mJ/(K²·mol of atoms) (heavy-fermion low-temperature C/T).", "Measured: Sommerfeld coefficient 80 mJ/(K²·mol of atoms) (non-magnetic heavy-fermion compound).", "Measured: band gap 0 eV (a metal, no gap)."], "structure": {"cell": {"a": 4.151, "c": 9.668}, "sites": [["Ce", "2a", 0, 0, 0], ["Ni", "4d", 0, 0.5, 0.25], ["Ge", "4e", 0, 0, 0.3668]], "relaxed_in": "r²SCAN", "before_relaxation": {"source": "a calculated one from the Materials Project", "space_group": "I4/mmm", "cell": {"a": 4.146, "c": 9.683}, "sites": [["Ce", "2a", 0, 0, 0], ["Ni", "4d", 0, 0.5, 0.25], ["Ge", "4e", 0, 0, 0.367]]}}, "notes_on_the_results": {"notes": ["The crystal lies 18 meV per atom above another structure of this formula, one built by analogy with a form of CePt₂Ge₂, in space group P4/nmm. That structure has a formation energy of −0.705 eV per atom and 16.4 Å³ per atom, and is listed with 10 atoms in its primitive cell. On its own mesh of k-points, that structure's gap is zero in r²SCAN.", "The relaxed crystal is itself among the listed phases, one from the Materials Project, and the Materials Project or the COD lists a sample in its space group."]}, "run_times": {"relaxation_and_ground_state": ["r²SCAN single point, 7 runs: from 15 s (5 atoms, 512 k-points, light settings) to 2.4 min (5 atoms, 1,152 k-points, spin-polarised) on 4 vCPUs (AMD EPYC), summing to 7.8 min.", "r²SCAN single point, 2 runs (10 atoms, spin-polarised): 30 s (576 k-points) and 54 s (256 k-points, light settings) on 16 vCPUs (AMD EPYC).", "r²SCAN relaxation (5 atoms, 512 k-points, spin-polarised, 6 steps): 2.4 min on 4 vCPUs (AMD EPYC).", "r²SCAN relaxation, 3 runs (spin-polarised): from 51 s (10 atoms, 576 k-points, 3 steps) to 60 s (5 atoms, 1,152 k-points, 4 steps) on 16 vCPUs (AMD EPYC), summing to 2.8 min.", "r²SCAN single point with band energies (10 atoms, 576 k-points, bands at 144 k-points, spin-polarised): 40 s on 16 vCPUs (AMD EPYC).", "Together these used 2.0 vCPU-hours."]}}